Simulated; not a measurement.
{"formula": "K3AgTe4", "space_group": "Immm", "property": "plasma frequency and Fermi velocity", "method": {"name": "r²SCAN+rVV10", "program": "The DFT code and BoltzTraP2 26.3.1", "known_error": "In our tests on 28 metals, its plasma frequencies missed the measured ones by 13% in the median and were mostly too high, most of all in the magnets Fe and FeSn, at 1.7 and 2.6 times the measured."}, "notes": ["BoltzTraP2 interpolated the bands from 941 irreducible k-points. The sums over the Fermi surface are at 300 K, without spin–orbit coupling. The plasma frequency is Drude's, unscreened. All electrons are taken to have one mean free path λ, which isn't calculated. Correlations that make electrons heavier are left out."], "caution": "Some of these results are doubtful; see the notes after them.", "structure": {"cell": {"a": 5.326, "b": 6.359, "c": 18.198}, "sites": [["K", "2a", 0, 0, 0], ["K", "4j", 0.5, 0, 0.2987], ["Ag", "2c", 0.5, 0.5, 0], ["Te", "8l", 0, 0.2622, 0.3799]], "relaxed_in": "r²SCAN+rVV10", "starting_structure": "a calculated one from the Alexandria database"}, "values": {"plasma_frequency_eV": 4.16, "rms_fermi_velocity_1e5_m_per_s": 9.36, "resistivity_times_mean_free_path_1e-16_ohm_m2": 30.8, "lowest_plasma_frequency_eV": 0.25, "highest_plasma_frequency_eV": 7.17, "resistivity_times_mean_free_path_along_best_axis_1e-16_ohm_m2": 10.6, "resistivity_times_mean_free_path_along_worst_axis_1e-16_ohm_m2": null}, "ground_state": {"method": "r²SCAN+rVV10", "program": "dft", "energy_above_hull_meV_per_atom": 96, "magnetic_order": "none"}, "notes_on_the_results": {"notes": ["The plasma frequency is 7.17 eV along b, 0.78 along c and 0.25 along a, with a root mean square of 4.16. On their own k-mesh, these sums have 0.29 states per eV and atom at the Fermi level.", "The resistivity times λ is 10.6 × 10⁻¹⁶ Ω m² along b, 380 along c and 3700 along a, with a harmonic mean of 30.8. A product of over 999 isn't given as a value, since it is only rough, and the k-mesh's noise can make it far too low.", "Its free electrons move almost only along one direction. Such a metal often opens a gap by a Peierls distortion, which needs a larger cell or less symmetry than the relaxation allows."]}, "run_times": {"this_property": ["r²SCAN+rVV10 single point with band energies, 7 runs (8 atoms, 200 k-points): from 22 s (bands at 312 k-points) to 36 s (bands at 320 k-points) on 16 vCPUs (Intel Xeon), summing to 3.3 min.", "BoltzTraP2, band interpolation and Boltzmann transport, 4 runs (8 atoms, 5 bands): from 3 s (130 irreducible k-points) to 6 s (941 irreducible k-points) on 4 vCPUs (AMD EPYC), summing to 16 s.", "Together these used 53 vCPU-minutes."]}}